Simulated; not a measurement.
{"formula": "BiSb3Te6", "space_group": "R3m", "property": "point defect", "of": {"defect": "Sb vacancy", "site": ["Sb", "3a", 0, 0, 0.6017]}, "method": {"name": "HSE06 supercell at one k-point, with the atoms held where r²SCAN+rVV10 left them after a search in PBEsol, and corrected for its size", "program": "VASP 6.6.1, with our DFT code for the band gap and the permittivities, and pydefect 0.10.1 for the correction", "known_error": "This sort of defect wasn't checked systematically, but donors' levels deeper than 0.1 eV were 0.3 eV from measured ones on average, and anion vacancies' 0.5 eV."}, "notes": ["At a charge of −1 or above, the vacancy's holes can bond the anions around it in many ways. So further starting structures brought those anions together, or moved one towards the empty site. The most promising new structures, if any, were also relaxed in r²SCAN+rVV10, and count where it finds them clearly lower. A still lower one isn't ruled out.", "A shallow level's depth isn't the hybrid's own, since the model takes its mass and permittivity from the study in r²SCAN.", "The remaining notes are on the crystal's structure and ground state.", "The ground state's two gaps alone don't show whether spin–orbit coupling has inverted the bands.", "Without spin–orbit coupling, the gap in r²SCAN+rVV10 of a compound of Pb, Bi or Po can be far wider than the real one, as it is in PbTe and Bi₂Te₃.", "With spin–orbit coupling a gap in r²SCAN+rVV10 is usually too narrow, unless the bands are inverted, so it needn't be nearer the real one than the gap without."], "values": {"host_band_gap_eV": 0.54, "stable_charges": [0, -1, -2, -3], "transition_levels": [{"charges": "0/-1", "above_valence_band_eV": 0.0, "below_conduction_band_eV": 0.54, "kind": "shallow acceptor"}, {"charges": "-1/-2", "above_valence_band_eV": 0.0, "below_conduction_band_eV": 0.54, "kind": "shallow acceptor"}, {"charges": "-2/-3", "above_valence_band_eV": 0.0, "below_conduction_band_eV": 0.54, "kind": "shallow acceptor"}]}, "structure": {"cell": {"a": 4.31, "c": 62.267}, "sites": [["Bi", "3a", 0, 0, 0], ["Sb", "3a", 0, 0, 0.1034], ["Sb", "3a", 0, 0, 0.4999], ["Sb", "3a", 0, 0, 0.6017], ["Te", "3a", 0, 0, 0.1937], ["Te", "3a", 0, 0, 0.2999], ["Te", "3a", 0, 0, 0.4097], ["Te", "3a", 0, 0, 0.6949], ["Te", "3a", 0, 0, 0.8017], ["Te", "3a", 0, 0, 0.9081]], "relaxed_in": "r²SCAN+rVV10", "starting_structure": "a calculated one from the Materials Project"}, "ground_state": {"method": "r²SCAN+rVV10", "program": "our DFT code", "energy_above_hull_meV_per_atom": 0, "magnetic_order": "none"}, "notes_on_the_results": {"notes": ["Charges from +1 to −3 were calculated, in a supercell of 70 atoms whose images lie 11.4 Å apart. There, at one mean-value k-point, away from Γ, VASP relaxed 26 defect structures with PBEsol, and then, with r²SCAN+rVV10, the best at each charge that the defect held. A relaxation stops, often at its first step in the second functional, once it is predicted to gain under 4 meV more in the first or 8 meV in the second, and that gain is counted. One that runs out of steps may have up to 50 meV left. The size correction (after Kumagai and Oba) uses a static permittivity taken as 25 to 195 by axis. In our DFT code's perturbation theory with r²SCAN a polar vibration is too near zero in frequency to fix the permittivity, and that vibration is taken as real and very soft. That functional gives this crystal a direct gap of only 0.40 eV, so the permittivity is a rough one, from a coarse k-mesh that avoids the points of high symmetry. Of three sites it is on the one that is lowest at a charge of −3, by 0.03 and 0.05 eV in PBEsol. Its other charges were started only there, and on another site its levels may differ.", "VASP then ran HSE06 on two of the defect's structures and on the perfect cell, with the atoms held. Those are the states that were stable in r²SCAN or might become so, and the hybrid hasn't tested any other charge. The valence-band top is the perfect cell's highest level, moved by r²SCAN's step from its k-point to the true top, and the gap of 0.5 eV is HSE06's by our DFT code. These values leave out spin–orbit coupling, which narrows the ground state's gap by 0.32 eV.", "As the Fermi level rises through the gap, the defect's charge goes from 0 to −1, then −2, then −3. (0/−1) is shallow: no deeper state of its hole was found, and a hydrogen-like model with a calculated band mass of 0.17 free-electron masses binds it by under 0.01 eV. (−1/−2) is shallow: no deeper state of its hole was found, and a hydrogen-like model with a calculated band mass of 0.17 free-electron masses binds it by under 0.01 eV. (−2/−3) is shallow: no deeper state of its hole was found, and a hydrogen-like model with a calculated band mass of 0.17 free-electron masses binds it by under 0.01 eV. No positive state was found to be stable in the gap.", "Counting from the valence-band top, the study from r²SCAN+rVV10's energies, in the same gap, has (0/−1) shallow, under 0.01 eV from the valence-band top by a hydrogen-like model; (−1/−2) shallow, under 0.01 eV from the valence-band top by a hydrogen-like model; (−2/−3) shallow, under 0.01 eV from the valence-band top by a hydrogen-like model.", "At a charge of −3, its 6 nearest Te (at first 3.00 to 3.17 Å away) move about 0.05 Å inwards."]}, "run_times": {"this_property": ["Our DFT code, r²SCAN single point, 2 runs (10 atoms): 10 s (49 k-points) and 19 s (169 k-points) on 4 vCPUs (AMD EPYC).", "Our DFT code, r²SCAN single point with band energies, 3 runs (10 atoms): from 10 s (64 k-points, bands at 4 k-points) to 29 s (100 k-points, bands at 48 k-points) on 4 vCPUs, summing to 51 s.", "Our DFT code, HSE06 single point with band energies (10 atoms, 49 k-points, bands at 3 k-points): 89 s on 16 vCPUs (AMD EPYC).", "Our DFT code, r²SCAN DFPT permittivity and Born charges with their ground state (10 atoms, 25 k-points): 1.9 min on 16 vCPUs (AMD EPYC).", "Our DFT code, r²SCAN DFPT Γ-point phonons with their ground state (10 atoms, 25 k-points): 33 min on 4 vCPUs (AMD EPYC 9R45).", "pydefect, finite-size charge corrections, 30 runs: 2 to 5 s each on 4 vCPUs, summing to 88 s.", "Its runs, timed or not, include those on the perfect crystal, and the semilocal search for the defect's structures."]}}